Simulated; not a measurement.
{"formula": "BI3", "space_group": "P6_3/m", "property": "Bader charges", "method": {"name": "r²SCAN+rVV10, with Bader's analysis of the density", "program": "our DFT code", "known_error": "In our tests on over 100 crystals, our DFT code's and VASP's mean charges of an element differed by 0.01 e in the median, and by about 0.3 e at most, in perchlorates, where our DFT code's match a calculation with all the electrons."}, "notes": ["A Bader charge is not an oxidation state: in a salt it's usually smaller, and in an alloy it also counts how the atoms share the space.", "Our own script averages the atoms' charges, and gives any maximum of the density on a bond between two like atoms of a non-metal or metalloid to those atoms.", "The values leave out spin–orbit coupling.", "The remaining notes are on the crystal's structure and ground state.", "In a crystal of molecules, the gap in r²SCAN+rVV10 was typically 35 to 45% narrower than by G₀W₀ in our tests.", "With spin–orbit coupling a gap in r²SCAN+rVV10 is usually too narrow, so it needn't be nearer the real one than the gap without."], "structure": {"cell": {"a": 6.982, "c": 7.19}, "sites": [["B", "2c", "1/3", "2/3", 0.25], ["I", "6h", 0.0388, 0.3545, 0.25]], "relaxed_in": "r²SCAN+rVV10", "starting_structure": "a measured one from the Crystallography Open Database"}, "values": {"mean_charges_e": {"B": 0.56, "I": -0.19}, "mean_basin_volumes_Å3": {"B": 10.8, "I": 47.0}}, "ground_state": {"method": "r²SCAN+rVV10", "program": "our DFT code", "energy_above_hull_meV_per_atom": 0, "magnetic_order": "none"}, "run_times": {"this_property": ["Our DFT code, r²SCAN+rVV10 single point with Bader charges (8 atoms, 162 k-points): 23 s on 4 vCPUs (Intel Xeon)."]}}